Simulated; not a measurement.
{"material": "amorphous SiO₂/largely crystalline HfO₂ with an oxide layer of 75% Yb and 25% Ti", "family": "dipole layers between amorphous silica and largely crystalline hafnia", "design": {"dopant": "Ti", "codopant": "Yb", "share": 75}, "added_cations_1e14_per_cm2": {"Ti": 1.81, "Yb": 5.44}, "method": "Learned potentials made this structure. NEP89 quenched the two films, and PET-MAD relaxed them, and then, with every mass set to 25 u, melted the middle of the stack at 5000 K, held it at 3200 K for 4.5 ps, cooled it to 1400 K in 9 ps and then to 100 K, and relaxed it. r²SCAN in VASP at 420 eV (PAW, Γ point, dipole correction) then relaxed it for up to 12 steps, towards 0.12 eV/Å. Atoms tagged 0 stayed where the potentials put them, and those tagged 2 moved as one body. A threshold shift is the vacuum step of a blank, which is the same stack with a layer of HfO₂, less this stack's. The learned potential is poor for open 4f shells, so it melted Lu in place of Yb, and only the DFT relaxation tells the two apart. There Yb is trivalent, with its 4f electrons held in the core, so their levels are left out of the gap. Our DFT code has no PAW file of Eu, Gd or Yb with 4f in the core, so VASP calculated these cells. The undoped ones are our DFT code's.", "check_against_measurements": "This method missed its check: for six elements, differences between mean shifts were 0.32 V off, where 0.25 was allowed and predicting no change gives 0.44. That supports a large change's direction, and not its size. The other quantities are unchecked. Measured with Ti alone, in other stacks: about +0.25 V for 1 nm of its oxide (Maeng et al., Applied Physics Letters 96, 082905, 2010). No measured shift was compared for Yb.", "limits": "There is no silicon channel, gate metal or fixed charge, and the layer was put at the interface by hand. The potentials have no explicit long-range electrostatics. PET-MAD's energies favour large dipoles more than r²SCAN's do, so it probably exaggerates differences between layers. The slab's free faces can set its gap. The melt's height is fixed by an assumed volume for each oxide, which the added thickness mostly repeats.", "note": "This is one small glass. Its step scatters from glass to glass by 0.6 to 1.2 V, depending on the layer, so only the mean of many is a prediction. A state's shares are of its weight inside VASP's PAW spheres, and another division would give other shares.", "zero_of_the_shifts": "The blank only adds HfO₂ to HfO₂, which should shift nothing, yet its vacuum step lies 0.26 ± 0.05 V from that of the stack with no layer, for an unknown cause. So the zero of these shifts is unsure by about that much, and those from the blank were mostly more negative than the measured ones. This layer's mean shift is negative from the blank and positive from the stack with no layer, so the calculation doesn't show which way it moves a threshold.", "threshold_shift_of_all_cells_V": {"mean": -0.137, "standard_error": 0.068, "cells": 126, "mean_from_the_stack_with_no_layer": 0.123}, "r2SCAN": {"vacuum_step_hafnia_less_silica_eV": -1.107, "slab_gap_eV": 3.433, "highest_filled_state_shares": {"Si": 0.0, "O": 0.92, "Hf": 0.03, "Yb": 0.04, "Ti": 0.01}, "lowest_empty_state_shares": {"Si": 0.0, "O": 0.07, "Hf": 0.02, "Yb": 0.02, "Ti": 0.89}, "threshold_shift_V": -0.587, "largest_force_left_eV_per_angstrom": 0.335, "dopants": {"Ti": {"effective_coordination_number": 4.3, "oxygen_bond_angstrom": 1.902, "share_of_its_oxygens_on_Si": 0.33, "share_of_its_oxygens_on_Hf": 0.44}, "Yb": {"effective_coordination_number": 5.25, "oxygen_bond_angstrom": 2.207, "share_of_its_oxygens_on_Si": 0.65, "share_of_its_oxygens_on_Hf": 0.38}}, "Si_O_Si_bridges": 40, "oxygens_on_one_Si": 16, "O_O_bonds": 0}, "structure_from_the_learned_potentials": {"cell_angstrom": [10.5, 10.5, 29.0], "elements": "Si O O O O O Si O O O O O Si Si O Si O O O Si O O O Si O Si Si Si O O Si Si O Si Si Si O O O Si Si O Si O O Si O O O O O Si O Si O O O O Si O Si O Si O O O O O O O O O O O O O O O Hf Hf O O O O O Hf Hf Hf Hf O O O O O O O Hf O Hf Hf O Hf O Hf Hf O O O O O Hf O O O O O O Hf O O O Hf O O Hf Hf O Hf O O Hf O Hf Hf O Hf O O O O O O Hf Hf O O Yb O O Ti O O Yb Yb Ti O O O Yb O Yb O O Yb O", "tags": "110111110011111110000100100001110110001000001000001010101010001011100111111222121221212111212211212222212221112112122112121111122212212211122211111111111111111111111", "positions_angstrom": [[8.86, 2.454, 11.283], [5.752, 4.123, 13.014], [5.498, 1.942, 7.74], [4.604, 6.431, 12.281], [7.414, 1.742, 11.056], [3.541, 7.811, 10.11], [2.489, 6.784, 9.354], [5.439, 1.987, 16.346], [8.62, 5.064, 6.64], [3.021, 6.167, 7.947], [2.505, 10.382, 11.508], [8.84, 4.061, 11.131], [3.333, 6.964, 11.523], [8.919, 2.646, 14.325], [3.19, 6.498, 15.001], [9.505, 8.078, 12.091], [7.079, 5.92, 11.648], [2.45, 4.68, 5.738], [6.457, 4.384, 7.969], [3.416, 8.642, 6.201], [3.221, 0.674, 7.38], [8.241, 5.792, 9.193], [1.993, 8.897, 6.997], [6.089, 3.212, 6.918], [9.8, 7.638, 13.651], [8.752, 9.887, 7.262], [2.376, 6.126, 6.432], [6.188, 8.374, 7.752], [5.011, 3.895, 5.914], [3.707, 1.587, 9.846], [2.84, 2.238, 13.946], [3.763, 0.86, 11.312], [9.232, 0.253, 5.963], [8.4, 5.592, 10.786], [3.321, 4.956, 15.474], [0.744, 7.982, 7.524], [3.233, 3.182, 7.733], [9.786, 8.64, 7.435], [1.072, 7.516, 9.038], [7.53, 5.58, 7.756], [8.826, 3.444, 6.542], [0.48, 1.343, 7.58], [0.002, 1.269, 6.021], [3.533, 9.895, 5.171], [2.427, 5.823, 10.697], [3.462, 3.5, 6.134], [7.404, 2.807, 6.07], [4.726, 8.61, 7.135], [8.807, 0.345, 8.582], [3.287, 2.171, 5.227], [6.453, 6.527, 14.154], [3.953, 1.818, 8.282], [0.262, 8.964, 11.504], [2.821, 0.724, 5.774], [3.739, 2.004, 12.538], [9.991, 2.781, 5.614], [5.233, 0.265, 11.495], [9.069, 2.975, 8.084], [5.957, 5.697, 12.821], [6.768, 6.92, 7.334], [9.789, 1.638, 8.641], [0.836, 6.633, 6.594], [1.608, 9.309, 12.315], [7.237, 9.408, 7.088], [2.427, 7.868, 12.542], [9.995, 1.873, 10.233], [9.117, 2.022, 12.84], [3.229, 7.18, 5.52], [1.272, 0.677, 5.26], [9.519, 6.635, 11.298], [9.559, 4.146, 14.355], [6.262, 8.693, 9.304], [3.736, 5.628, 20.172], [8.909, 5.395, 20.094], [8.967, 1.918, 20.19], [10.115, 5.397, 23.78], [2.058, 5.403, 23.819], [7.626, 3.655, 22.011], [2.501, 1.791, 18.469], [0.91, 0.147, 23.4], [1.282, 2.046, 13.789], [10.152, 3.646, 21.822], [2.059, 8.896, 23.819], [8.94, 7.2, 18.109], [4.859, 5.409, 23.761], [10.127, 0.281, 19.607], [3.49, 8.902, 22.284], [10.06, 3.585, 19.734], [2.54, 5.554, 18.579], [1.407, 2.319, 16.864], [4.861, 1.908, 23.762], [1.453, 10.389, 18.769], [10.152, 7.149, 21.823], [4.9, 7.154, 21.802], [3.545, 3.64, 18.5], [8.987, 10.405, 18.047], [8.743, 5.404, 22.307], [3.803, 8.854, 20.053], [8.742, 1.905, 22.307], [0.91, 7.149, 23.401], [7.628, 7.156, 22.011], [6.151, 0.157, 23.394], [4.859, 8.906, 23.758], [2.671, 8.966, 17.839], [0.911, 3.648, 23.402], [2.372, 0.149, 22.001], [4.9, 3.652, 21.806], [3.908, 0.274, 18.034], [6.539, 3.71, 18.011], [6.228, 5.399, 19.797], [6.152, 3.656, 23.394], [9.743, 1.979, 15.533], [6.376, 9.062, 19.526], [7.299, 5.406, 23.824], [3.68, 1.789, 20.219], [2.374, 3.652, 22.004], [10.115, 8.905, 23.779], [7.694, 8.909, 18.005], [5.724, 0.345, 14.211], [2.061, 1.898, 23.819], [9.386, 8.878, 20.16], [6.152, 7.156, 23.391], [6.171, 1.786, 19.713], [0.93, 5.156, 19.661], [5.137, 7.194, 19.624], [7.673, 5.451, 18.248], [0.92, 2.159, 19.628], [3.491, 1.901, 22.287], [7.302, 1.908, 23.829], [7.624, 0.158, 22.012], [5.223, 3.525, 19.671], [7.299, 8.908, 23.825], [3.49, 5.404, 22.287], [5.071, 0.186, 19.747], [2.371, 7.152, 22.0], [8.742, 8.907, 22.305], [1.284, 9.077, 16.408], [2.144, 4.82, 16.634], [6.409, 7.038, 17.869], [4.899, 0.155, 21.806], [10.119, 1.898, 23.775], [10.15, 0.145, 21.82], [10.238, 7.049, 19.664], [0.203, 3.932, 16.17], [3.259, 1.107, 15.066], [3.118, 3.789, 14.385], [1.016, 0.632, 15.4], [4.84, 4.868, 16.066], [8.177, 8.928, 11.855], [5.002, 0.195, 15.756], [9.578, 4.079, 17.807], [3.944, 9.057, 16.094], [1.249, 7.618, 14.878], [8.668, 6.049, 14.643], [6.249, 3.565, 16.196], [0.03, 5.994, 15.742], [1.258, 9.646, 13.834], [7.594, 5.115, 16.24], [7.024, 10.052, 10.618], [6.485, 9.349, 16.505], [5.218, 7.335, 15.977], [3.857, 7.096, 17.949], [1.448, 7.438, 18.709], [6.074, 2.033, 12.897], [7.331, 2.731, 14.657]]}, "structure_after_r2SCAN": {"cell_angstrom": [10.5, 10.5, 29.0], "elements": "Si O O O O O Si O O O O O Si Si O Si O O O Si O O O Si O Si Si Si O O Si Si O Si Si Si O O O Si Si O Si O O Si O O O O O Si O Si O O O O Si O Si O Si O O O O O O O O O O O O O O O Hf Hf O O O O O Hf Hf Hf Hf O O O O O O O Hf O Hf Hf O Hf O Hf Hf O O O O O Hf O O O O O O Hf O O O Hf O O Hf Hf O Hf O O Hf O Hf Hf O Hf O O O O O O Hf Hf O O Yb O O Ti O O Yb Yb Ti O O O Yb O Yb O O Yb O", "tags": "110111110011111110000100100001110110001000001000001010101010001011100111111222121221212111212211212222212221112112122112121111122212212211122211111111111111111111111", "positions_angstrom": [[9.086, 2.505, 11.268], [6.035, 4.199, 13.003], [5.498, 1.942, 7.74], [4.746, 6.418, 12.197], [7.625, 1.824, 11.06], [3.605, 7.819, 10.066], [2.512, 6.797, 9.356], [5.738, 2.178, 16.148], [8.62, 5.064, 6.64], [3.021, 6.167, 7.947], [2.739, 10.405, 11.465], [9.046, 4.117, 11.102], [3.457, 6.976, 11.489], [9.254, 2.624, 14.239], [3.585, 6.626, 14.863], [9.699, 8.186, 12.02], [7.157, 5.934, 11.423], [2.45, 4.68, 5.738], [6.457, 4.384, 7.969], [3.416, 8.642, 6.201], [3.221, 0.674, 7.38], [8.377, 5.812, 9.12], [1.993, 8.897, 6.997], [6.089, 3.212, 6.918], [10.026, 7.825, 13.584], [8.752, 9.887, 7.262], [2.376, 6.126, 6.432], [6.188, 8.374, 7.752], [5.011, 3.895, 5.914], [3.761, 1.675, 9.852], [3.16, 2.346, 14.01], [3.936, 0.951, 11.3], [9.232, 0.253, 5.963], [8.557, 5.627, 10.709], [3.743, 5.103, 15.371], [0.744, 7.982, 7.524], [3.233, 3.182, 7.733], [9.786, 8.64, 7.435], [1.089, 7.515, 9.038], [7.53, 5.58, 7.756], [8.826, 3.444, 6.542], [0.48, 1.343, 7.58], [0.002, 1.269, 6.021], [3.533, 9.895, 5.171], [2.481, 5.856, 10.718], [3.462, 3.5, 6.134], [7.404, 2.807, 6.07], [4.726, 8.61, 7.135], [8.807, 0.345, 8.582], [3.287, 2.171, 5.227], [6.764, 6.647, 13.942], [3.953, 1.818, 8.282], [0.484, 9.017, 11.413], [2.821, 0.724, 5.774], [3.923, 2.066, 12.535], [9.991, 2.781, 5.614], [5.432, 0.411, 11.403], [9.069, 2.975, 8.084], [6.16, 5.764, 12.699], [6.768, 6.92, 7.334], [9.789, 1.638, 8.641], [0.836, 6.633, 6.594], [1.798, 9.384, 12.265], [7.237, 9.408, 7.088], [2.599, 7.923, 12.53], [10.15, 1.88, 10.185], [9.486, 2.003, 12.757], [3.229, 7.18, 5.52], [1.272, 0.677, 5.26], [9.624, 6.678, 11.33], [9.884, 4.121, 14.208], [6.311, 8.726, 9.302], [4.288, 5.729, 19.959], [9.434, 5.502, 19.86], [9.513, 2.029, 19.95], [10.674, 5.514, 23.531], [2.617, 5.52, 23.571], [8.185, 3.772, 21.763], [3.025, 1.922, 18.27], [1.469, 0.265, 23.151], [1.57, 2.382, 14.039], [10.712, 3.764, 21.574], [2.618, 9.014, 23.571], [9.468, 7.31, 17.891], [5.419, 5.526, 23.512], [10.672, 0.409, 19.389], [4.05, 9.019, 22.036], [10.592, 3.698, 19.475], [3.056, 5.67, 18.404], [1.805, 2.423, 16.771], [5.42, 2.026, 23.514], [1.983, 10.528, 18.531], [10.711, 7.266, 21.575], [5.46, 7.271, 21.554], [4.055, 3.762, 18.3], [9.598, 10.486, 17.802], [9.302, 5.522, 22.059], [4.336, 8.974, 19.818], [9.302, 2.022, 22.058], [1.47, 7.267, 23.153], [8.187, 7.274, 21.763], [6.71, 0.274, 23.146], [5.419, 9.023, 23.51], [3.193, 9.06, 17.681], [1.471, 3.766, 23.153], [2.931, 0.266, 21.753], [5.459, 3.769, 21.558], [4.43, 0.389, 17.823], [7.052, 3.822, 17.785], [6.761, 5.519, 19.541], [6.712, 3.773, 23.146], [10.024, 1.972, 15.483], [6.914, 9.191, 19.352], [7.859, 5.524, 23.575], [4.224, 1.901, 19.987], [2.934, 3.769, 21.756], [10.674, 9.022, 23.53], [8.237, 9.04, 17.848], [6.095, 0.409, 14.105], [2.621, 2.015, 23.57], [9.883, 8.996, 19.921], [6.712, 7.274, 23.143], [6.694, 1.908, 19.464], [1.436, 5.27, 19.437], [5.684, 7.311, 19.405], [8.196, 5.569, 18.003], [1.466, 2.28, 19.453], [4.051, 2.019, 22.039], [7.862, 2.025, 23.581], [8.183, 0.275, 21.764], [5.747, 3.647, 19.439], [7.859, 9.025, 23.576], [4.05, 5.521, 22.038], [5.614, 0.306, 19.513], [2.931, 7.269, 21.751], [9.301, 9.025, 22.057], [1.782, 9.103, 16.279], [2.558, 4.943, 16.509], [6.95, 7.208, 17.671], [5.458, 0.272, 21.557], [10.679, 2.016, 23.527], [10.71, 0.262, 21.572], [10.751, 7.153, 19.437], [0.675, 3.962, 15.896], [3.568, 1.13, 15.023], [3.62, 3.87, 14.352], [1.302, 0.663, 15.455], [5.259, 5.082, 15.978], [8.39, 9.041, 11.712], [5.444, 0.266, 15.706], [10.062, 4.205, 17.558], [4.448, 9.122, 15.959], [1.611, 7.684, 14.729], [9.063, 6.043, 14.364], [6.635, 3.7, 15.998], [0.468, 5.998, 15.394], [1.469, 9.804, 13.764], [7.988, 5.302, 16.009], [7.174, 10.138, 10.495], [6.978, 9.612, 16.444], [5.694, 7.392, 15.821], [4.379, 7.192, 17.772], [1.984, 7.551, 18.557], [6.294, 2.1, 12.839], [7.663, 2.776, 14.503]]}, "run_times": ["melt and quench of 2 cells with the learned potential PET-MAD, 64 runs (165 atoms): 2,220 to 6,643 s each on 4 vCPUs (AMD EPYC, Intel Xeon).", "r²SCAN relaxation in VASP, 127 runs (165 atoms): 1,233 to 15,288 s each on 16 vCPUs (AMD EPYC, Intel Xeon).", "HSE06 single point in VASP, 4 runs (165 atoms): 1,239 to 1,842 s each on 16 vCPUs (AMD EPYC, Intel Xeon)."]}